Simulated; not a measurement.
{"formula": "Ca3Au7Si4", "space_group": "C2/m", "property": "Bader charges", "method": {"name": "r²SCAN, with Bader's analysis of the density", "program": "our DFT code", "known_error": "In our tests on over 100 crystals, our DFT code's and VASP's mean charges of an element differed by 0.01 e in the median, and by about 0.3 e at most, in perchlorates, where our DFT code's match a calculation with all the electrons."}, "notes": ["Sites are numbered by element in the order of the structure's list, and are given only where an element's atoms differ by 0.05 e or more.", "A Bader charge is not an oxidation state: in a salt it's usually smaller, and in an alloy it also counts how the atoms share the space.", "Our own script averages the atoms' charges, and gives any maximum of the density on a bond between two like atoms of a non-metal or metalloid to those atoms.", "Electrons between the atoms, as in an electride, count as an atom's unless the density has a maximum there.", "The values leave out spin–orbit coupling."], "caution": "The crystal's structure or ground state is in some doubt; see the notes after the results.", "values": {"mean_charges_e": {"Ca": 1.44, "Au": -0.82, "Si": 0.35}, "charges_of_unlike_sites_e": {"Au1": -0.81, "Au2": -0.92, "Au3": -0.83, "Au4": -0.71, "Si1": 0.28, "Si2": 0.43}, "mean_basin_volumes_Å3": {"Ca": 13.0, "Au": 23.6, "Si": 15.8}}, "structure": {"cell": {"a": 16, "b": 4.306, "c": 9.52, "beta": 125.3}, "sites": [["Ca", "2a", 0, 0, 0], ["Ca", "4i", 0.3243, 0, 0.3321], ["Au", "2c", 0, 0, 0.5], ["Au", "4i", 0.1498, 0, 0.3962], ["Au", "4i", 0.3026, 0, 0.9476], ["Au", "4i", 0.4996, 0, 0.7482], ["Si", "4i", 0.1119, 0, 0.8238], ["Si", "4i", 0.3236, 0, 0.7027]], "relaxed_in": "r²SCAN", "starting_structure": "a calculated one from the Alexandria database"}, "ground_state": {"method": "r²SCAN", "program": "our DFT code", "energy_above_hull_meV_per_atom": 41, "magnetic_order": "none"}, "notes_on_the_results": {"notes": ["The remaining notes are on the crystal's structure and ground state.", "Another structure of this formula, one built by analogy with a form of Ca₃Au₇Ge₄, in space group Imm2, lies 10 meV per atom below the crystal."]}, "run_times": {"this_property": ["Our DFT code, r²SCAN single point with Bader charges (14 atoms, 400 k-points): 28 s on 16 vCPUs (Intel Xeon)."]}}